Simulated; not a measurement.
{"formula": "Ca2Zn3Al", "space_group": "Cm", "property": "orbital make-up of the electronic states", "method": {"name": "r²SCAN, with Löwdin's projections of the states", "program": "our DFT code", "known_error": "In our tests on 61 crystals, our DFT code and VASP agreed within 0.05 eV on a centre and 1 point on a share nine times in ten, but another choice of orbitals often changes a share by 10 to 60% of itself, and typically moves a centre by 0.1 eV, or by 0.3 for an early metal's d and 0.7 for a metal's p."}, "notes": ["Our DFT code projects the states on free atoms' orbitals, made orthogonal by Löwdin's method, and our own script averages over energy, so counts and shares are approximate.", "A shell's centre is the mean energy of the middle 80% of its filled states, over all its element's atoms, and its marks are the means around their 10% and 90% points. Its count includes its share of the bonds, so a formally empty shell has one too.", "In our tests against measurement (in arXiv:1505.05245 and arXiv:2007.11150), r²SCAN put the d states of Zn and Cd 1.6 to 3.2 eV too high.", "Energies are from the Fermi level, and states are counted down to −17 eV. A shell may have gaps between its marks, so its centre is a mean and needn't be a level. Weight in a distant band can pull a mark far out, and the centre too.", "Densities of states are of both spins, and are converged to about 5%, except beside narrow peaks and in dips. Those at the Fermi level are averaged over about 0.1 eV, so beside a steep edge they take in its tail.", "The empty d shell of Ca is projected on for the shares, and not for the counts.", "The d shell of Ca is wide enough to take in part of the neighbours' states, so its weight at the Fermi level can be too high."], "caution": "Some of these results are doubtful; see the notes after them.", "structure": {"cell": {"a": 10.506, "b": 4.49, "c": 7.328, "beta": 132.79}, "sites": [["Ca", "2a", 0, 0, 0], ["Ca", "2a", 0.0974, 0, 0.6027], ["Zn", "2a", 0.3856, 0, 0.5855], ["Zn", "2a", 0.3851, 0, 0.1954], ["Zn", "2a", 0.7118, 0, 0.027], ["Al", "2a", 0.7139, 0, 0.403]], "relaxed_in": "r²SCAN", "starting_structure": "a calculated one from the Alexandria database"}, "values": {"filled_shells": {"Zn 3d": {"electrons_per_atom": 10.0, "centre_eV": -7.32, "lower_mark_eV": -7.6, "upper_mark_eV": -7.0}, "Al 3p": {"electrons_per_atom": 3.6, "centre_eV": -2.0, "lower_mark_eV": -5.4, "upper_mark_eV": -0.4}}, "states_at_the_fermi_level_per_eV_per_atom": 0.38, "mean_states_per_eV_per_atom_in_ranges_from_the_fermi_level": {"−1.5 to 0 eV": 0.49, "−0.3 to 0 eV": 0.47, "0 to 0.3 eV": 0.4, "0 to 1.5 eV": 0.42}, "shares_at_the_fermi_level_percent": {"Ca 3d": 41, "Al 3p": 17, "Zn 3d": 1, "the rest": 42}, "states_at_the_fermi_level_per_eV_per_atom_of_its_element": {"Ca 3d": 0.47, "Zn 3d": 0.006, "Al 3p": 0.38}}, "ground_state": {"method": "r²SCAN", "program": "our DFT code", "energy_above_hull_meV_per_atom": 0, "magnetic_order": "none"}, "repeats": [{"of": "the analysis of the shells", "report": ["Our own script projected VASP's r²SCAN states of our DFT code's structure on free atoms' orbitals, made orthogonal by Löwdin's method, so counts and shares are approximate.", "Filled states per atom, of the shells that this analysis covers, with their centre, and in brackets their mean energies around the 10% and the 90% mark: Zn 3d, 10.0 electrons at −7.33 eV (−7.61 to −7.00); Al 3p, 3.6 electrons at −1.99 eV (−5.35 to −0.43).", "Energies are from the Fermi level, and states are counted down to −17 eV. A shell may have gaps between its marks, and a little weight in a distant band can pull either one far out."]}, {"of": "the analysis of the Fermi level", "report": ["Our own script projected VASP's r²SCAN states of our DFT code's structure on free atoms' orbitals, made orthogonal by Löwdin's method, so counts and shares are approximate.", "States at the Fermi level, per eV and per atom of each element: Ca 3d 0.471, Zn 3d 0.005 and Al 3p 0.390. So the states there are 41% Ca 3d, 1% Zn 3d, 17% Al 3p and 42% in other orbitals. The d shell of Ca is wide enough to take in part of its neighbours' states, so its share can be too high.", "All the states, of both spins, per eV and atom: 0.386 at the Fermi level. Below it they average 0.468 over 0.3 eV and 0.486 over 1.5 eV, and above it 0.402 and 0.420.", "Within 1.5 eV of the Fermi level, and averaged over about 0.1 eV, that density is highest (0.61) at −0.65 eV, and stays above half of that from −1.98 to +0.88 eV, which reaches beyond those 1.5 eV. It is lowest (0.27) at +1.00 eV."]}], "notes_on_the_results": {"notes": ["Within 1.5 eV of the Fermi level the density of states, per eV and atom and averaged over about 0.1 eV, is highest (0.62) at −0.65 eV. It stays above half of that from −1.98 to +0.88 eV, which reaches beyond those 1.5 eV. Within 1.5 eV of the Fermi level it is lowest (0.27) at +1.00 eV.", "The rest of the states lies in shells that aren't named, such as most elements' outer s, or in no orbital, as between the atoms. At the Fermi level it is so large that the named shells are a poor description. Most metals' empty p shells aren't projected on, so their neighbours' counts and shares take in part of that weight."]}, "run_times": {"this_property": ["Our DFT code, r²SCAN single point with density of states, 2 runs (6 atoms, 9×9×9 k-mesh, 17×17×17 k-mesh for the density of states): 61 to 63 s each on 16 vCPUs (AMD EPYC).", "Of these, the runs added for the analysis of the shells (methods run: r²SCAN) used 17 vCPU-minutes.", "Of these, the runs added for the analysis of the Fermi level (methods run: r²SCAN) used 16 vCPU-minutes.", "A calculation may also rest on runs that weren't added for it."]}}